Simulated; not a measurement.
{"formula": "CrB2O4", "space_group": "C2/c", "property": "magnetic ground state among collinear orders", "method": {"name": "r²SCAN+U (U = 1 eV on Cr)", "program": "dft", "known_error": "On oxides and halides with a U in our tests, it told rightly whether a magnet has a net moment or is an antiferromagnet in 158 of 184, missed measured ordered moments by 0.3 μB on average, and gave an order to 10 of 11 that really have none. Its competing phases and elements may have used any of our builds. Put on one zero, their energies agreed within 0.13 meV per atom in nine of ten, but about one magnetic run in fifty ended in another state."}, "notes": ["The moments are spins alone, and a site's is that within a sphere whose radius is about 0.4 of its atom's shortest bond.", "In our tests on oxides, the gap in r²SCAN with a U missed measured ones by 0.5 eV on average, and was about as often too wide as too narrow."], "caution": "Some of these results are doubtful; see the notes after them.", "structure": {"cell": {"a": 9.402, "b": 5.83, "c": 4.415, "beta": 105.65}, "sites": [["Cr", "4e", 0, 0.1679, 0.25], ["B", "8f", 0.1914, 0.3931, 0.8858], ["O", "8f", 0.1447, 0.1614, 0.9822], ["O", "8f", 0.1461, 0.4194, 0.5503]], "relaxed_in": "r²SCAN+U (U = 1 eV on Cr)", "starting_structure": "a calculated one from the Open Quantum Materials Database"}, "values": {"magnetic_order": "antiferromagnetic", "kind_of_order_is_decided_in_this_method": true, "net_moment_μB_per_formula_unit": 0.0, "site_moments_μB": {"Cr": [3.14, -3.14]}, "list_of_orders": [{"order": "the ground state's order (spins opposed in all of the Cr–Cr pairs at 3.05 Å, all at 4.38 Å, none at 4.42 Å, all at 4.71 Å and none at 5.54 Å)", "energy_meV_per_magnetic_atom": -38}, {"order": "spins opposed in all of the Cr–Cr pairs at 3.05 Å, all at 4.38 Å, none at 4.42 Å, none at 4.71 Å and all at 5.54 Å", "energy_meV_per_magnetic_atom": -38}, {"order": "spins opposed in all of the Cr–Cr pairs at 3.05 Å, none at 4.38 Å, none at 4.42 Å, half at 4.71 Å and half at 5.54 Å", "energy_meV_per_magnetic_atom": -37}, {"order": "spins opposed in half of the Cr–Cr pairs at 3.05 Å, half at 4.38 Å, all at 4.42 Å, half at 4.71 Å and none at 5.54 Å", "energy_meV_per_magnetic_atom": -19.6}, {"order": "parallel spins", "energy_meV_per_magnetic_atom": 0}]}, "ground_state": {"method": "r²SCAN+U", "program": "dft", "energy_above_hull_meV_per_atom": 70}, "notes_on_the_results": {"notes": ["By their coarse meshes of k-points, the list's energies can be several meV off.", "In a separate calculation of its elastic constants at 0 K, a strain lowered the structure's energy, so it came out mechanically unstable. These values are for it undistorted.", "The lowest calculated mixture of competing phases rests on the fitted energy of Cr, with which that metal's compounds are usually off by 0.1 eV for each of its atoms, and seldom by over 0.3. Alloys and other metal-rich compounds of Cr are left out in r²SCAN+U, and one of them might lower the mixture.", "Spins are opposed in all of the Cr–Cr pairs at 2.95 Å. The spins form alternating (001) layers, 2.1 Å apart.", "This is the lowest state found from ten collinear starts. The list's distances and energies, per Cr, are from rougher runs with fewer k-points, on the structure relaxed from parallel spins. With the two compared states relaxed and with the full k-points, this state lies 48 meV per Cr below parallel spins. The list leaves out further states, from −19.3 up.", "The electrons with a U may settle in several states, and this is the lowest that a search found in this cell."]}}